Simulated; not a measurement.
{"formula": "C13H13ClFNO6", "space_group": "P2_1", "property": "band gap", "method": {"name": "HSE06, without phonons or spin–orbit coupling, but for the values that name the coupling", "program": "dft", "known_error": ""}, "notes": ["Coordinates of k are in the reciprocal axes of the conventional cell."], "structure": {"cell": {"a": 9.027, "b": 7.311, "c": 11.208, "beta": 111.8}, "sites": [["C", "2a", 0.0182, 0.0036, 0.4997], ["C", "2a", 0.0353, 0.4777, 0.6322], ["C", "2a", 0.0308, 0.3128, 0.0973], ["C", "2a", 0.0896, 0.5, 0.4385], ["C", "2a", 0.1971, 0.4516, 0.7016], ["C", "2a", 0.2511, 0.4754, 0.5089], ["C", "2a", 0.2661, 0.1399, 0.1753], ["C", "2a", 0.3092, 0.4535, 0.6424], ["C", "2a", 0.3521, 0.9142, 0.8637], ["C", "2a", 0.4297, 0.1228, 0.2849], ["C", "2a", 0.4382, 0.7818, 0.3279], ["C", "2a", 0.4674, 0.7838, 0.7264], ["C", "2a", 0.4865, 0.4405, 0.7189], ["H", "2a", 0.0069, 0.943, 0.8775], ["H", "2a", 0.0539, 0.704, 0.908], ["H", "2a", 0.0476, 0.9747, 0.3187], ["H", "2a", 0.0472, 0.3233, 0.0062], ["H", "2a", 0.0491, 0.5192, 0.3356], ["H", "2a", 0.1444, 0.0239, 0.5532], ["H", "2a", 0.2379, 0.917, 0.7831], ["H", "2a", 0.3348, 0.4731, 0.4602], ["H", "2a", 0.3371, 0.8702, 0.9509], ["H", "2a", 0.4096, 0.0476, 0.8769], ["H", "2a", 0.4001, 0.8195, 0.406], ["H", "2a", 0.4792, 0.1672, 0.6446], ["H", "2a", 0.5046, 0.4165, 0.8194], ["O", "2a", 0.1633, 0.7337, 0.2265], ["O", "2a", 0.1826, 0.2731, 0.1996], ["O", "2a", 0.2263, 0.0482, 0.079], ["O", "2a", 0.3172, 0.6293, 0.1333], ["O", "2a", 0.4075, 0.8931, 0.6415], ["O", "2a", 0.4548, 0.7789, 0.8399], ["N", "2a", 0.2943, 0.7097, 0.2206], ["Cl", "2a", 0.256, 0.4147, 0.8665], ["F", "2a", 0.4101, 0.1415, 0.4007]], "relaxed_in": "r²SCAN+rVV10", "starting_structure": "a measured one from the Crystallography Open Database"}, "values": {"band_gap_eV": 3.94, "gap_type": "direct", "valence_top_at": "Γ", "conduction_bottom_at": "Γ", "least_direct_gap_eV": 3.94, "band_gap_with_spin_orbit_eV": 3.94}, "ground_state": {"method": "r²SCAN+rVV10", "program": "dft", "energy_above_hull_meV_per_atom": 355, "band_gap_eV": 2.95, "magnetic_order": "none"}, "notes_on_the_results": {"notes": ["The valence bands are as high at the zone-boundary point k = (0.5, 0, −0.5), to within 0.01 eV.", "Spin–orbit coupling doesn't change the gap in r²SCAN on this structure, and so is taken not to change HSE06's.", "The remaining notes are on the crystal's structure and ground state.", "Its volume ends 6% smaller than in the measured structure from which it began. The calculation leaves out thermal and zero-point expansion."]}, "run_times": {"this_property": ["HSE06 single point with band energies (70 atoms, 18 k-points, bands at 7 k-points): 51 s on 32 vCPUs (Intel Xeon).", "r²SCAN single point, 2 runs (70 atoms): 10 s (18 k-points) and 22 s (64 k-points) on 16 vCPUs (AMD EPYC).", "r²SCAN single point with band energies, 2 runs (70 atoms, 18 k-points): 21 s (bands at 18 k-points) and 50 s (bands at 59 k-points) on 16 vCPUs.", "r²SCAN+SOC single point with band energies (70 atoms, 18 k-points, with a search for the band edges over many further k-points): 2.3 min on 16 vCPUs (AMD EPYC).", "Together these used 91 vCPU-minutes.", "Of these, the runs added for a study of the band edges with spin–orbit coupling (methods run: r²SCAN, r²SCAN+SOC) used 64 vCPU-minutes.", "A calculation may also rest on runs that weren't added for it."]}}